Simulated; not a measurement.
{"formula": "Ba2Mg4Ga3Al", "space_group": "P-4m2", "property": "electric field gradients and quadrupole couplings", "method": {"name": "r²SCAN", "program": "dft", "known_error": "In our tests on 74 crystals, 83 quadrupole couplings of various elements lay typically 10% from the measured ones, and within 25% four times in five, though small ones can be far off."}, "notes": ["The gradients are for atoms at rest. Vzz is the tensor's principal value of largest size. A coupling is the size of eQVzz/h, for the isotope's tabulated quadrupole moment Q (Stone, IAEA, INDC(NDS)-0833, 2021). A site's number counts its element's sites in the structure's order."], "structure": {"cell": {"a": 4.729, "c": 11.781}, "sites": [["Ba", "2g", 0, 0.5, 0.2501], ["Mg", "1a", 0, 0, 0], ["Mg", "1b", 0.5, 0.5, 0], ["Mg", "2g", 0, 0.5, 0.6327], ["Ga", "1c", 0.5, 0.5, 0.5], ["Ga", "2g", 0, 0.5, 0.8695], ["Al", "1d", 0, 0, 0.5]], "relaxed_in": "r²SCAN", "starting_structure": "a calculated one from the Alexandria database"}, "values": {"sites": {"Ba": {"Vzz_1e21_V_per_m2": 3.06, "asymmetry": 0.28, "isotope": "137Ba", "quadrupole_coupling_size_MHz": 17.5, "highest_NQR_line_MHz": 8.85}, "Mg1": {"Vzz_1e21_V_per_m2": 0.18, "asymmetry": 0.0, "isotope": "25Mg", "quadrupole_coupling_size_MHz": 0.87, "highest_NQR_line_MHz": 0.261}, "Mg2": {"Vzz_1e21_V_per_m2": 0.15, "asymmetry": 0.0, "isotope": "25Mg", "quadrupole_coupling_size_MHz": 0.736, "highest_NQR_line_MHz": 0.221}, "Mg3": {"Vzz_1e21_V_per_m2": 0.25, "asymmetry": 0.11, "isotope": "25Mg", "quadrupole_coupling_size_MHz": 1.2, "highest_NQR_line_MHz": 0.359}, "Ga1": {"Vzz_1e21_V_per_m2": -6.44, "asymmetry": 0.0, "isotope": "69Ga", "quadrupole_coupling_size_MHz": 26.6, "highest_NQR_line_MHz": 13.3}, "Ga2": {"Vzz_1e21_V_per_m2": 0.87, "asymmetry": 0.1, "isotope": "69Ga", "quadrupole_coupling_size_MHz": 3.58, "highest_NQR_line_MHz": 1.79}, "Al": {"Vzz_1e21_V_per_m2": -2.64, "asymmetry": 0.0, "Vzz_axis": "along c", "isotope": "27Al", "quadrupole_coupling_size_MHz": 9.34, "highest_NQR_line_MHz": 2.8}}}, "ground_state": {"method": "r²SCAN", "program": "dft", "energy_above_hull_meV_per_atom": 79, "magnetic_order": "none"}, "notes_on_the_results": {"notes": ["By Löwdin's projections, Al's p orbital along the axis of Vzz holds 1.03 electrons, and the two across it 0.74 each on average. These counts move charge from anions to cations, so they compare only between sites with like neighbours, and to about 0.03 electron. In our tests such counts followed large changes of a gradient, but not always those of about 10%.", "At Ba, Mg1, Mg2, Mg3, Ga1 and Ga2, a coarser mesh of k-points may change the gradient by up to a quarter, or by 0.04 × 10²¹ V/m² where it is small."]}, "run_times": {"this_property": ["r²SCAN single point with electric field gradients, 2 runs (10 atoms): 14 s (726 k-points) and 20 s (1,440 k-points) on 16 vCPUs.", "r²SCAN single point (10 atoms, 384 k-points): 25 s on 4 vCPUs (AMD EPYC).", "Together these used 11 vCPU-minutes."]}}